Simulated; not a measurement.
{"formula": "CsBi3Se5", "space_group": "Pnma", "property": "the gap and the moments in a hybrid functional", "method": {"name": "a hybrid functional, starting from the crystal as relaxed in r²SCAN+rVV10", "program": "dft", "settings": {"hybrid": "r2SCAN0"}, "run_in": "r²SCAN0", "as_run": ["The DFT code calculated the crystal as relaxed in r²SCAN+rVV10, with no atom moved, in r²SCAN0, which has 25% exact exchange at every range, with the rest of exchange and correlation from r²SCAN."], "in_general": "Bands and any moments are made self-consistent in the hybrid from the ground state's magnetic order, with atoms held and without spin–orbit coupling. The less a crystal screens, the more exact exchange it needs. In our tests against 125 nonmagnetic solids' measured gaps, HSE06 was mostly nearer where PBE0 gave under 5 eV, which averaged 0.5 too wide. PBE0 was nearer above. Beyond 6.5 eV both fell short. The DFT code gives the levels and the moments, and our own scripts find the band edges among them.", "caveats": ["Spin–orbit coupling, which is left out, may narrow this gap. In our tests on 266 insulators with bismuth, pooled over methods from PBE and r²SCAN to hybrids and G₀W₀, it took 0.45 eV off the gap in the median, and up to 1.7."]}, "notes": ["The DFT code calculated the crystal as relaxed in r²SCAN+rVV10, with no atom moved, in r²SCAN0, which has 25% exact exchange at every range, with the rest of exchange and correlation from r²SCAN."], "structure": {"cell": {"a": 22.584, "b": 4.148, "c": 12.421}, "sites": [["Cs", "4c", 0.2124, 0.25, 0.0108], ["Bi", "4c", 0.0252, 0.25, 0.1369], ["Bi", "4c", 0.1237, 0.25, 0.6968], ["Bi", "4c", 0.4254, 0.25, 0.9078], ["Se", "4c", 0.0623, 0.25, 0.9151], ["Se", "4c", 0.1558, 0.25, 0.4733], ["Se", "4c", 0.3004, 0.25, 0.2541], ["Se", "4c", 0.387, 0.25, 0.695], ["Se", "4c", 0.4805, 0.25, 0.1392]], "relaxed_in": "r²SCAN+rVV10", "starting_structure": "a measured one from the Crystallography Open Database"}, "values": {"band_gap_by_r²SCAN0_in_eV": 2.23}, "notes_on_the_results": {"notes": ["Band gap (r²SCAN0): 2.23 eV, indirect, from a point near k = (0, 0.17, 0.24) to the zone-boundary point k = (0, 0, 0.5). At their nearest, the two edges' k-points lie 0.30 Å⁻¹ apart. The least direct gap is 2.33 eV, at the zone-boundary point k = (0.5, 0, 0.5). Spin–orbit coupling, which is left out, may narrow this gap. In our tests on 266 insulators with bismuth, pooled over methods from PBE and r²SCAN to hybrids and G₀W₀, it took 0.45 eV off the gap in the median, and up to 1.7. r²SCAN+rVV10's own gap is 1.25 eV, and its least direct gap is 1.38 eV. Here k is in the reciprocal axes of the conventional cell."]}, "run_times": {"this_calculation": ["r²SCAN0 single point with band energies (36 atoms, 6 k-points, bands at 8 k-points): 3.0 min on 32 vCPUs (AMD EPYC)."]}}